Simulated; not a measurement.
{"formula": "Cd2GeI6", "space_group": "R-3m", "property": "orbital make-up of the electronic states", "method": {"name": "r²SCAN+rVV10, with Löwdin's projections of the states", "program": "our DFT code", "known_error": "In our tests on 61 crystals, our DFT code and VASP agreed within 0.05 eV on a centre and 1 point on a share nine times in ten, but another choice of orbitals often changes a share by 10 to 60% of itself, and typically moves a centre by 0.1 eV, or by 0.3 for an early metal's d and 0.7 for a metal's p."}, "notes": ["Our DFT code projects the states on free atoms' orbitals, made orthogonal by Löwdin's method, and our own script averages over energy, so counts and shares are approximate.", "A shell's centre is the mean energy of the middle 80% of its filled states, over all its element's atoms, and its marks are the means around their 10% and 90% points. Its count includes its share of the bonds, so a formally empty shell has one too.", "In our tests against measurement (in arXiv:1505.05245 and arXiv:2007.11150), r²SCAN put the d states of Zn and Cd 1.6 to 3.2 eV too high.", "Energies are from the valence-band top, and states are counted down to −17 eV. A shell may have gaps between its marks, so its centre is a mean and needn't be a level. Weight in a distant band can pull a mark far out, and the centre too.", "The shares of the highest filled and the lowest empty state are means over any states that are degenerate with them. Those within 0.3 eV can differ, since a flatter band nearby can outweigh that state.", "These states are calculated without spin–orbit coupling, which would split I 5p.", "The remaining notes are on the crystal's structure and ground state.", "The gap of a halide in r²SCAN+rVV10 is typically 25 to 35% too narrow, by our tests."], "caution": "Some of these results are doubtful; see the notes after them.", "structure": {"cell": {"a": 4.238, "c": 62.205}, "sites": [["Cd", "6c", 0, 0, 0.4445], ["Ge", "3a", 0, 0, 0], ["I", "6c", 0, 0, 0.0834], ["I", "6c", 0, 0, 0.1945], ["I", "6c", 0, 0, 0.3053]], "relaxed_in": "r²SCAN+rVV10", "starting_structure": "a calculated one, made by putting other elements into a structure from the Materials Project or the Crystallography Open Database and relaxing it with the learned potential PET-OMat"}, "values": {"filled_shells": {"Cd 4d": {"electrons_per_atom": 10.0, "centre_eV": -8.28, "lower_mark_eV": -8.4, "upper_mark_eV": -8.2}, "Ge 4s": {"electrons_per_atom": 2.0, "centre_eV": -6.44, "lower_mark_eV": -9.3, "upper_mark_eV": -0.4}, "Ge 4p": {"electrons_per_atom": 1.9, "centre_eV": null, "lower_mark_eV": null, "upper_mark_eV": -1.8}, "I 5p": {"electrons_per_atom": 5.4, "centre_eV": -2.02, "lower_mark_eV": -3.9, "upper_mark_eV": -0.8}}, "shares_within_0.3_eV_of_the_valence_band_top_percent": {"I 5p": 79, "Ge 4s": 19, "Ge 4p": 1, "the rest": 1}, "shares_within_0.3_eV_of_the_conduction_band_bottom_percent": {"I 5p": 30, "Ge 4p": 7, "the rest": 63}, "shares_of_the_highest_filled_state_percent": {"I 5p": 79, "Ge 4s": 20, "the rest": 1}, "shares_of_the_lowest_empty_state_percent": {"I 5p": 29, "Ge 4p": 5, "the rest": 65}}, "ground_state": {"method": "r²SCAN+rVV10", "program": "our DFT code", "energy_above_hull_meV_per_atom": 0, "magnetic_order": "none"}, "notes_on_the_results": {"notes": ["Part of Ge 4p lies far down, among the s bands, which pull its lower mark down to −11.0 eV, and can pull its centre too, which comes out at −3.66 eV, so neither is given as a value.", "The rest of the states lies in shells that aren't named, such as most elements' outer s, or in no orbital, as between the atoms. At the conduction-band bottom it is so large that the named shells are a poor description. Most metals' empty p shells aren't projected on, so their neighbours' counts and shares take in part of that weight."]}, "run_times": {"this_property": ["Our DFT code, r²SCAN+rVV10 single point with density of states (9 atoms, 7×7×7 k-mesh, 15×15×15 k-mesh for the density of states): 90 s on 16 vCPUs (Intel Xeon)."]}}